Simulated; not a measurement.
{"formula": "GeSi", "space_group": "F-43m", "property": "point defect", "of": {"defect": "Ge on Si's site"}, "method": {"name": "r²SCAN supercell at one k-point, searched from several starting structures in PBEsol, corrected for its size, and set against HSE06's band edges, with the energies from a larger supercell of 256 atoms", "program": "VASP 6.6.1, with our DFT code for the band edges and the permittivity, and pydefect 0.10.1 for the correction", "known_error": "This sort of defect wasn't checked systematically, but donors' levels deeper than 0.1 eV were 0.4 eV from measured ones on average, and anion vacancies' 0.6 eV; formation energies were 0.5 eV off for Schottky and Frenkel pairs, nearly all in halides, and a like calculation of neutral oxygen vacancies was 0.8 eV off; those tests had no larger supercell. None of our checks against measurement used the larger supercell that is used here, or its k-point."}, "notes": ["An electron that might trap itself beside it wasn't sought. Only the nearest neighbours are listed, so longer bonds may be left out."], "caution": "Some of these results are doubtful; see the notes after them.", "structure": {"cell": {"a": 5.545}, "sites": [["Ge", "4a", 0, 0, 0], ["Si", "4c", 0.25, 0.25, 0.25]], "relaxed_in": "r²SCAN", "starting_structure": "a calculated one from the Materials Project"}, "values": {"host_band_gap_eV": 1.1, "stable_charges": [0], "transition_levels": [], "formation_energy_with_fermi_level_at_valence_band_top_eV": {"0": -0.06}, "formation_energy_with_fermi_level_in_mid_gap_eV": -0.06, "growth_for_these_energies": {"favours_the_defect": "most", "chemical_potentials_from_elements_at_0_K_eV": {"Ge": 0.0, "Si": 0.0}, "in_equilibrium_with": ["the phases into which the crystal would decompose, in its place", "elemental Ge", "elemental Si"]}}, "ground_state": {"method": "r²SCAN", "program": "our DFT code", "energy_above_hull_meV_per_atom": 13, "magnetic_order": "none"}, "notes_on_the_results": {"notes": ["Charges from +2 to −2 were calculated, in a supercell of 54 atoms whose images lie 11.8 Å apart. There, at one mean-value k-point, away from Γ, VASP relaxed 15 defect structures with PBEsol, and then, with r²SCAN, the best at each charge that the defect held. A relaxation stops, often at its first step in the second functional, once it is predicted to gain under 4 meV more in the first or 8 meV in the second, and that gain is counted. One that runs out of steps may have up to 50 meV left. The size correction (after Kumagai and Oba) uses a static permittivity of 13.0.", "Aligned by the mean electrostatic potential, HSE06's valence-band top lies 0.20 eV below r²SCAN's, and its conduction-band bottom 0.13 eV above r²SCAN's, whose gap is 0.78 eV with the supercell's settings. Unless it is said below, a deep level stays put while those edges move, so its depth changes by that edge's shift.", "With r²SCAN, VASP also relaxed the states that come within 1 eV of being stable in a larger supercell, of 256 atoms whose images lie 19.2 Å apart, and corrected them likewise. That changed their energies by 0.00 eV at 0. That cell is body-centred cubic, and its one k-point, the zone's corner P, at (¼, ¼, ¼), keeps the whole symmetry of a tetrahedral site. The first cell's k-point doesn't, and so it splits degenerate levels, and can lower a defect's energy and distort it falsely. So a distortion that is described here may be partly or wholly false. The results include those changes, while the structures and the energy of any state that wasn't run there are the first cell's. Counting from the valence-band top, the first cell alone gave no level in the gap.", "The defect is neutral at every Fermi level, with no level in the gap.", "At a charge of 0, it has 4 Ge at 2.44 Å, where Si had 4 Ge at 2.40 Å.", "These energies put the crystal 13 meV per atom above its competing phases of other formulas, which is within the functional's error, so it is taken as level with them, which narrows the chemical potentials' range or fixes them.", "When neutral it costs about nothing, so it mixes freely with the host.", "Another form of this crystal is 5 meV per atom lower, so this one may be unstable to a distortion that this supercell can't hold.", "The remaining notes are on the crystal's structure and ground state.", "At its size, the gap in r²SCAN is typically 20 to 40% too narrow, by our tests, and can be under half the real one."]}, "run_times": {"this_property": ["Our DFT code, r²SCAN single point (2 atoms, 6×6×6 k-mesh): 2 s on 4 vCPUs (AMD EPYC 9R05).", "Our DFT code, HSE06 single point with band energies (2 atoms, 7×7×7 k-mesh, bands at 2 k-points): 6 s on 16 vCPUs (AMD EPYC).", "Our DFT code, r²SCAN single point with band energies (2 atoms, 432 k-points, bands at 4 k-points): 3 s on 4 vCPUs (Intel Xeon 6975P-C).", "Our DFT code, r²SCAN DFPT Γ-point phonons, permittivity and Born charges with their ground state (2 atoms, 7×7×7 k-mesh, 10×10×10 k-mesh for the density and further k-points of its own for the field's response): 12 s on 4 vCPUs (Intel Xeon 6975P-C).", "pydefect, finite-size charge corrections, 12 runs: 2 to 3 s each on 4 vCPUs (Intel Xeon), summing to 28 s.", "Its runs, timed or not, include those on the perfect crystal, and any on an element, but not those behind its hull of competing phases."]}}